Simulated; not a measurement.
{"formula": "Mg2Pd6B", "space_group": "P4/mmm", "property": "Bader charges", "method": {"name": "r²SCAN, with Bader's analysis of the density", "program": "our DFT code", "known_error": "In our tests on over 100 crystals, our DFT code's and VASP's mean charges of an element differed by 0.01 e in the median, and by about 0.3 e at most, in perchlorates, where our DFT code's match a calculation with all the electrons."}, "notes": ["Sites are numbered by element in the order of the structure's list, and are given only where an element's atoms differ by 0.05 e or more.", "A Bader charge is not an oxidation state: in a salt it's usually smaller, and in an alloy it also counts how the atoms share the space.", "Our own script averages the atoms' charges, and gives any maximum of the density on a bond between two like atoms of a non-metal or metalloid to those atoms.", "Electrons between the atoms, as in an electride, count as an atom's unless the density has a maximum there."], "structure": {"cell": {"a": 4.161, "c": 7.622}, "sites": [["Mg", "2g", 0, 0, 0.2607], ["Pd", "2e", 0, 0.5, 0.5], ["Pd", "2f", 0, 0.5, 0], ["Pd", "2h", 0.5, 0.5, 0.265], ["B", "1c", 0.5, 0.5, 0]], "relaxed_in": "r²SCAN", "starting_structure": "a calculated one, made by putting other elements into a structure from the Materials Project or the Crystallography Open Database and relaxing it with the learned potential PET-OMat"}, "values": {"mean_charges_e": {"Mg": 1.62, "Pd": -0.58, "B": 0.24}, "charges_of_unlike_sites_e": {"Pd1": -0.67, "Pd2": -0.56, "Pd3": -0.5}, "mean_basin_volumes_Å3": {"Mg": 5.8, "Pd": 19.1, "B": 5.9}}, "ground_state": {"method": "r²SCAN", "program": "our DFT code", "energy_above_hull_meV_per_atom": 68, "magnetic_order": "none"}, "notes_on_the_results": {"notes": ["The remaining notes are on the crystal's structure and ground state.", "The crystal lies 68 meV per atom above another structure of this formula, one from Alexandria in space group Fm-3m."]}, "run_times": {"this_property": ["Our DFT code, r²SCAN single point with Bader charges (9 atoms, 648 k-points): 33 s on 4 vCPUs (AMD EPYC)."]}}